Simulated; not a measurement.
{"formula": "ZrW2O8", "space_group": "Pmn2_1", "property": "band gap", "method": {"name": "HSE06, without phonons or spin–orbit coupling, but for the values that name the coupling", "program": "dft"}, "notes": ["The change that spin–orbit coupling makes to the gap is from HSE06 made self-consistent with it.", "Coordinates of k are in the reciprocal axes of the conventional cell."], "structure": {"cell": {"a": 5.931, "b": 7.301, "c": 9.2}, "sites": [["Zr", "2a", 0, 0.2382, 0], ["W", "2a", 0, 0.0837, 0.4043], ["W", "2a", 0, 0.5363, 0.67], ["O", "2a", 0, 0.1288, 0.2139], ["O", "2a", 0, 0.2867, 0.5027], ["O", "2a", 0, 0.3404, 0.7933], ["O", "2a", 0, 0.7151, 0.7906], ["O", "4b", 0.2433, 0.4191, 0.0697], ["O", "4b", 0.2427, 0.9506, 0.4508]], "relaxed_in": "r²SCAN", "starting_structure": "a guess, made by putting other elements into another crystal's structure, and relaxing or resizing it with learned potentials"}, "values": {"band_gap_eV": 4.95, "gap_type": "indirect", "valence_top_at": "zone-boundary point k = (0.5, 0, 0.5)", "conduction_bottom_at": "zone-boundary point k = (0, 0.5, 0)", "least_direct_gap_eV": 5.13, "least_direct_gap_at": "zone-boundary point k = (0, 0.5, 0)", "band_gap_with_spin_orbit_eV": 4.93, "least_direct_gap_with_spin_orbit_eV": 5.11}, "measured": ["Measured on ZrW2O8 (P213): band gap 4.0 eV (powder).", "Measured on Zr(WO4)2 (P213): band gap 4.0 eV.", "Measured on Zr(WO4)2 (P213): optical gap 4.0 eV (at an unstated temperature)."], "ground_state": {"method": "r²SCAN", "program": "dft", "energy_above_hull_meV_per_atom": 46, "band_gap_eV": 3.92, "band_gap_with_spin_orbit_eV": 3.9, "magnetic_order": "none"}, "notes_on_the_results": {"on_the_method": {"known_error": "In our tests on 35 oxides of early transition metals to which it gave over 4 eV, HSE06's gap was always wider than the measured one, mostly an edge of absorption, by 1.0 eV on average."}}, "run_times": {"this_property": ["HSE06 single point with band energies, 2 runs (22 atoms): 21 s (12 k-points, bands at 1 k-point) and 32 s (18 k-points, bands at 6 k-points) on 16 vCPUs (AMD EPYC).", "HSE06+SOC single point with band energies (22 atoms, 12 k-points, bands at 1 k-point): 1.7 min on 32 vCPUs (AMD EPYC).", "Together these used 69 vCPU-minutes."]}}